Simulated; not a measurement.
{"material": "amorphous Zr₄₂Hf₃₂Si₂₆ oxide", "nominal_atomic_percent": {"Hf": 10.67, "O": 66.67, "Si": 8.67, "Zr": 14.0}, "how_its_cells_were_made": "The learned potential PET-MAD-S 1.6 cooled 6 melts of about 100 atoms (starting temperature 4000 to 4500 K) at 88 to 99 K/ps, with its pressure corrected to DFT's, to 45% of their starting temperature, and then to 300 K in a few ps. VASP, in r²SCAN+rVV10 without spin, then relaxed each glass's atoms and volume at 0 K. Springs kept the hot anions from pairing. So fast a quench leaves more disorder than a real glass has, and the composition may really crystallise or unmix.", "cell": "Number 4 of 6. One cell's values scatter about the glass's.", "atoms_in_the_cell": {"Hf": 11, "O": 68, "Si": 9, "Zr": 14}, "structure": {"method": "A learned potential's quench, last relaxed in r²SCAN+rVV10 by our DFT code.", "cubic_cell_side_angstrom": 10.836, "positions_angstrom": {"Hf": [[0.7, 6.08, 9.3], [5.08, 7.91, 5.05], [0.49, 9.55, 10.48], [8.47, 4.94, 4.27], [5.67, 2.15, 10.44], [6.17, 2.77, 2.96], [8.34, 8.01, 9.8], [0.75, 2.76, 4.27], [10.67, 3.2, 7.76], [7.08, 4.85, 8.85], [3.58, 4.6, 0.31]], "O": [[0.57, 5.02, 7.41], [1.44, 1.37, 2.78], [9.67, 10.55, 5.82], [9.5, 8.02, 5.8], [8.96, 9.1, 3.64], [2.28, 0.23, 6.83], [10.49, 5.11, 1.03], [4.86, 5.42, 1.95], [7.31, 4.55, 2.54], [8.57, 3.55, 8.01], [6.78, 6.65, 10.03], [4.45, 5.92, 5.49], [0.45, 9.88, 8.48], [2.49, 5.73, 1.64], [9.22, 9.97, 10.06], [1.58, 6.3, 4.58], [9.67, 2.52, 0.62], [2.78, 9.83, 2.27], [7.26, 7.06, 4.35], [1.94, 0.35, 10.54], [7.02, 2.06, 1.19], [3.68, 8.88, 8.52], [10.28, 7.61, 10.19], [9.59, 1.51, 8.68], [7.41, 1.1, 9.7], [10.48, 10.69, 1.29], [5.98, 7.85, 6.87], [10.49, 4.25, 9.57], [3.35, 8.65, 5.64], [3.8, 7.41, 3.4], [5.6, 9.63, 4.32], [5.04, 8.65, 1.28], [2.36, 2.75, 0.28], [8.14, 4.59, 10.69], [6.41, 2.87, 8.6], [9.85, 1.36, 3.46], [1.13, 7.37, 7.78], [9.55, 6.58, 3.31], [1.9, 8.21, 10.63], [0.8, 8.68, 5.53], [10.29, 4.25, 3.78], [4.45, 3.62, 6.78], [1.46, 2.25, 8.51], [8.26, 8.82, 7.96], [10.13, 2.54, 5.88], [7.81, 1.05, 7.04], [6.8, 1.01, 4.05], [3.85, 1.84, 9.17], [6.35, 9.11, 9.92], [6.8, 5.16, 6.54], [1.92, 4.05, 3.3], [4.75, 0.9, 5.84], [7.67, 3.17, 4.59], [4.54, 2.73, 1.32], [4.81, 3.73, 3.97], [5.59, 4.3, 10.47], [0.4, 10.04, 3.77], [9.28, 5.62, 5.95], [1.18, 7.7, 2.41], [1.95, 2.78, 5.79], [4.92, 0.27, 0.36], [7.29, 10.23, 1.25], [5.12, 5.69, 8.19], [7.71, 7.43, 1.69], [2.31, 5.16, 9.74], [4.5, 1.03, 3.22], [8.53, 6.37, 8.42], [4.18, 6.69, 10.57]], "Si": [[10.12, 9.28, 4.89], [8.33, 7.68, 3.17], [9.67, 4.04, 0.14], [2.31, 1.79, 9.81], [5.34, 0.36, 4.45], [5.9, 9.77, 0.54], [5.15, 5.03, 6.67], [0.11, 0.4, 2.72], [7.89, 2.06, 8.36]], "Zr": [[6.6, 5.73, 1.07], [0.61, 5.72, 2.65], [3.25, 0.95, 1.62], [8.57, 0.78, 0.54], [2.19, 9.22, 7.3], [7.9, 7.12, 6.65], [3.59, 5.2, 3.64], [8.53, 1.46, 5.15], [5.06, 7.63, 9.02], [3.23, 7.75, 1.23], [2.12, 8.65, 3.88], [0.29, 6.57, 6.08], [9.43, 10.46, 7.93], [3.38, 1.92, 6.92]]}}, "density": {"method": "The volume that VASP's r²SCAN+rVV10 gave after the learned potential's quench.", "known_error": "It was 4% from the measured density (root mean square) in 45 oxide glasses and dense films.", "g_per_cm3": 5.98}, "thermal_conductivity": {"method": "Calculated by the harmonic theory of Allen and Feldman, in r²SCAN+rVV10 without spin, by our plane-wave PAW DFT code. That relaxed the cell's atoms again at its volume, to 0.003 eV/Å, and found its force constants by perturbation theory, at 500 eV and Γ. They were interpolated to 4×4×4 wavevectors, with the long-ranged forces of the Born charges. A mode's diffusivity sums its couplings to the others by the heat flux, and we gave that sum's delta function a Gaussian's standard deviation of 1.2 meV, which is four spacings of the lower half of the modes. The modes have Bose–Einstein statistics, and the structure is frozen at every temperature. Anharmonicity, the long free paths of sound waves, any electrons' heat and a film's interfaces are left out.", "known_error": "It usually reads low, and it failed its check on films. For about 55 bulk oxide glasses at room temperature, it gave a median 0.8 of the measured value, and 0.65 to 1.1 for eight in ten. About a quarter of those were measured as diffusivities, which we multiplied by our own heat capacities. For 19 oxide and nitride films the median was 0.8 too, but that range was 0.5 to 1.6, and it predicted the changes between one laboratory's films no better than assuming none. In–Zn and In–Ga–Zn oxides read 0.45 to 0.75, and no oxide of Hf or Zr could be checked. Other temperatures are nearly unchecked, and the cold values can be much lower still, as Si₃N₄'s was at 100 K.", "at_300_k_w_per_m_k": 0.799, "along_x_y_and_z_at_300_k_w_per_m_k": [0.81, 0.826, 0.762], "by_temperature_w_per_m_k": {"100 K": 0.389, "150 K": 0.542, "200 K": 0.656, "250 K": 0.738, "300 K": 0.799, "400 K": 0.879, "500 K": 0.925, "600 K": 0.954}}, "dielectric_response": {"method": "Perturbation theory in r²SCAN+rVV10 by our DFT code, on a shifted 2×2×2 mesh, with the ions' part from the harmonic modes at Γ. One soft mode can dominate that part in a cell.", "known_error": "These weren't themselves checked against measurements. In 356 oxide cells both constants were a median 2% above those of a method in VASP, whose static constant erred by about 25% against measured oxides. That one was 1.6 to 1.8 times too high for five of nine films with much La or Zr, and only 0.4 to 0.6 of the four highest measured constants, those of Nb₂O₅, SrTa₂O₆, LaLuO₃ and a bismuth borate.", "electronic_dielectric_constant": 3.95, "static_dielectric_constant": 17.8, "mean_born_charges_e": {"Hf": 4.92, "O": -2.32, "Si": 3.62, "Zr": 5.07}}, "run_times": ["r²SCAN+rVV10 relaxation, perturbation theory with a field and Allen–Feldman sums in our DFT code (102 atoms): 749 s on 16 vCPUs (AMD EPYC)."]}